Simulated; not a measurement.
{"formula": "HfIrPd2", "space_group": "P4/mmm", "property": "relaxed structure and formation energy", "method": {"name": "r²SCAN", "program": "dft", "known_error": "On alloys and other crystals with few anions or none in our tests, it missed measured formation enthalpies by 0.05 eV per atom and volumes by 1.5% on average. Its competing phases and elements may have used any of our builds. Put on one zero, their energies agreed within 0.13 meV per atom in nine of ten, but about one magnetic run in fifty ended in another state."}, "notes": ["A learned potential took the relaxation's first steps, and DFT finished it. No distortion of lower symmetry was looked for, except any that an order of spins or orbitals brings, so the crystal may be unstable against one.", "The values with spin–orbit coupling rest on a further run, with no atom moved. All the others leave it out.", "The hull is built from a list of measured and predicted phases of these elements, in the same method. Most of those were relaxed by a learned potential and then loosely by DFT, which in a few left the potential's cell as it was.", "In our tests the cohesive energies of 22 transition metals missed by 0.4 eV per atom on average, and a compound carries its elements' errors in proportion.", "The states at the Fermi level are averaged over about 0.1 eV.", "The formation energy is relative to hcp Hf, fcc Ir and fcc Pd (ferromagnetic in r²SCAN, unlike the real metal; the moments lower that metal by about 10 meV per Pd atom).", "Our list of phases has no other structure of this formula, so none was compared."], "values": {"formation_energy_eV_per_atom": -0.79, "energy_above_hull_meV_per_atom": 81, "cohesive_energy_eV_per_atom": 6.21, "band_gap_eV": 0.0, "states_at_fermi_level_per_eV_per_atom": 0.72, "unenhanced_sommerfeld_coefficient_mJ_per_K2_per_mol_of_atoms": 1.7, "density_g_per_cm3": 15.52, "volume_Å3_per_atom": 15.61, "magnetic_order": "none", "formation_energy_with_spin_orbit_eV_per_atom": -0.785, "band_gap_with_spin_orbit_eV": 0.0, "states_at_fermi_level_with_spin_orbit_per_eV_per_atom": 0.74, "dimensions_of_bonding": 3, "is_polar": false, "nearest_neighbours_Å": {"Hf–Ir": 2.78, "Pd–Pd": 2.78}, "neighbours": {"Hf": "4 Ir at 2.78 Å and 8 Pd at 2.82 Å [cuboctahedron]", "Ir": "4 Hf at 2.78 Å and 8 Pd at 2.82 Å [cuboctahedron]", "Pd": "4 Pd at 2.78 Å, 4 Hf at 2.82 Å and 4 Ir at 2.82 Å [cuboctahedron]"}, "shortest_distances_of_other_pairs_Å": {"Hf–Hf": 3.93, "Ir–Ir": 3.93}, "lowest_mixture_of_other_formulas": [{"formula": "HfPd3", "space_group": "P6_3/mmc", "share_of_atoms": 0.667, "formation_energy_eV_per_atom": -0.881, "structure_is_from": "the Materials Project"}, {"formula": "HfIr3", "space_group": "Pm-3m", "share_of_atoms": 0.333, "formation_energy_eV_per_atom": -0.848, "structure_is_from": "the Materials Project"}], "energy_above_that_mixture_meV_per_atom": 81}, "structure": {"cell": {"a": 3.928, "c": 4.046}, "sites": [["Hf", "1a", 0, 0, 0], ["Ir", "1c", 0.5, 0.5, 0], ["Pd", "2e", 0, 0.5, 0.5]], "relaxed_in": "r²SCAN", "before_relaxation": {"source": "a calculated one from the Alexandria database", "space_group": "P4/mmm", "cell": {"a": 3.953, "c": 4.08}, "sites": [["Hf", "1a", 0, 0, 0], ["Ir", "1c", 0.5, 0.5, 0], ["Pd", "2e", 0, 0.5, 0.5]]}}, "notes_on_the_results": {"notes": ["No lower state came from starting with parallel or opposed spins."]}, "run_times": {"relaxation_and_ground_state": ["The learned potential PET-MAD, first guess at the structure, which DFT may not use (4 atoms): 12 s on 4 vCPUs (Intel Xeon).", "r²SCAN single point, 11 runs: from 4 s (4 atoms, 490 k-points, light settings) to 12 s (8 atoms, 250 k-points, spin-polarised, light settings) on 4 vCPUs (AMD EPYC), summing to 78 s.", "r²SCAN relaxation (4 atoms, 588 k-points, 6 steps): 7 s on 4 vCPUs (AMD EPYC).", "r²SCAN relaxation (4 atoms, 3,168 k-points, 5 steps): 11 s on 16 vCPUs (AMD EPYC).", "r²SCAN single point with band energies (4 atoms, 686 k-points, bands at 307 k-points): 12 s on 4 vCPUs (AMD EPYC).", "r²SCAN single point with density of states (4 atoms, 2,662 k-points): 14 s on 4 vCPUs (AMD EPYC).", "r²SCAN+SOC single point with density of states (4 atoms, 2,662 k-points): 17 s on 16 vCPUs (AMD EPYC).", "Together these used 16 vCPU-minutes."]}}